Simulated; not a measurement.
{"formula": "URuSb2", "space_group": "P4/nmm", "property": "orbital make-up of the electronic states", "method": {"name": "r²SCAN, with Löwdin's projections of the states", "program": "our DFT code", "known_error": "In our tests on 61 crystals, our DFT code and VASP agreed within 0.05 eV on a centre and 1 point on a share nine times in ten, but another choice of orbitals often changes a share by 10 to 60% of itself, and typically moves a centre by 0.1 eV, or by 0.3 for an early metal's d and 0.7 for a metal's p."}, "notes": ["Our DFT code projects the states on free atoms' orbitals, made orthogonal by Löwdin's method, and our own script averages over energy, so counts and shares are approximate.", "A shell's centre is the mean energy of the middle 80% of its filled states, over all its element's atoms, and its marks are the means around their 10% and 90% points. Its count includes its share of the bonds, so a formally empty shell has one too.", "Energies are from the Fermi level, and states are counted down to −12 eV, or −17 for U 6d, Sb 5s and Sb 5p. A shell may have gaps between its marks, so its centre is a mean and needn't be a level. Weight in a distant band can pull a mark far out, and the centre too.", "In reality the 5f states of U are much changed by spin–orbit coupling and by correlation, which are left out, so their figures are only a rough guide.", "Densities of states are of both spins, and are converged to about 5%, except beside narrow peaks and in dips. Those at the Fermi level are averaged over about 0.1 eV, so beside a steep edge they take in its tail.", "The rest of the states lies in shells that aren't named, such as most elements' outer s, or in no orbital, as between the atoms. Most metals' empty p shells aren't projected on, so their neighbours' counts and shares take in part of that weight.", "The d shell of U is wide enough to take in part of the neighbours' states, so its weight in the filled states and at the Fermi level can be too high.", "These states are calculated without spin–orbit coupling, which would split Sb 5p.", "The remaining notes are on the crystal's structure and ground state.", "A partly filled 5f shell has several states in r²SCAN, and a calculation can end in one that is up to 0.1 eV per atom above the lowest, with another gap and another ranking of the magnetic orders. In our tests, r²SCAN's volumes for metals with moments on uranium ran from 4% too small to 7% too large.", "DFT can miss strong correlation in the 5f bands of uranium, so the real states at the Fermi level may be quite different.", "r²SCAN can give a metal moments that are too large, or that the real one lacks, and can choose the wrong order."], "caution": "The crystal's structure or ground state is in some doubt; see the notes after the results.", "structure": {"origin_choice": 2, "cell": {"a": 4.405, "c": 9.441}, "sites": [["U", "2c", 0.25, 0.25, 0.2367], ["Ru", "2a", 0.75, 0.25, 0], ["Sb", "2b", 0.75, 0.25, 0.5], ["Sb", "2c", 0.25, 0.25, 0.8416]], "relaxed_in": "r²SCAN", "starting_structure": "a calculated one from the Materials Project"}, "values": {"filled_shells": {"U 6d": {"electrons_per_atom": 2.8, "centre_eV": null, "lower_mark_eV": null, "upper_mark_eV": -0.7}, "U 5f": {"electrons_per_atom": 3.0, "centre_eV": -0.9, "lower_mark_eV": -2.4, "upper_mark_eV": -0.2}, "Ru 4d": {"electrons_per_atom": 7.4, "centre_eV": -2.51, "lower_mark_eV": -4.7, "upper_mark_eV": -1.0}, "Sb 5s": {"electrons_per_atom": 1.5, "centre_eV": -9.71, "lower_mark_eV": -11.1, "upper_mark_eV": -4.8}, "Sb 5p": {"electrons_per_atom": 3.2, "centre_eV": -3.39, "lower_mark_eV": -5.8, "upper_mark_eV": -1.1}}, "states_at_the_fermi_level_per_eV_per_atom": 0.68, "mean_states_per_eV_per_atom_in_ranges_from_the_fermi_level": {"−1.5 to 0 eV": 0.94, "−0.3 to 0 eV": 0.66, "0 to 0.3 eV": 0.55, "0 to 1.5 eV": 1.21}, "shares_at_the_fermi_level_percent": {"U 5f": 46, "Ru 4d": 19, "Sb 5p": 17, "U 6d": 14, "Sb 5s": 1, "the rest": 3}, "states_at_the_fermi_level_per_eV_per_atom_of_its_element": {"U 6d": 0.37, "U 5f": 1.26, "Ru 4d": 0.52, "Sb 5s": 0.019, "Sb 5p": 0.23}}, "ground_state": {"method": "r²SCAN", "program": "our DFT code", "energy_above_hull_meV_per_atom": 0, "magnetic_order": "antiferromagnetic"}, "notes_on_the_results": {"notes": ["Part of U 6d lies far down, among the s bands, which pull its lower mark down to −9.1 eV, and can pull its centre too, which comes out at −3.33 eV, so neither is given as a value.", "Within 1.5 eV of the Fermi level the density of states, per eV and atom and averaged over about 0.1 eV, is highest (2.48) at the upper end of that range. Within 1.5 eV of the Fermi level it is lowest (0.37) at +0.35 eV.", "The remaining notes are on the crystal's structure and ground state.", "The ground state's moments on uranium are the spins alone, without the orbital moments that spin–orbit coupling brings. The real moments on uranium, and their order, may be quite different, and in many such metals they vanish."]}, "run_times": {"this_property": ["Our DFT code, r²SCAN single point with density of states (8 atoms, 256 k-points, 1,575-point k-mesh for the density of states, spin-polarised): 56 s on 16 vCPUs (AMD EPYC)."]}}